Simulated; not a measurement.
{"formula": "Ni3Cu4Ge2", "space_group": "P-62m", "property": "optical response and colour of a metal", "method": {"name": "r²SCAN", "program": "dft", "known_error": "In our tests on 21 metals, its reflectance near 633 nm missed the measured one by 4 percentage points in the median, but by 19 to 28 in copper, TiN and AuAl₂, and in an earlier test by 38 in VN."}, "notes": ["The spectrum is that of independent particles, without local fields or spin–orbit coupling. The free electrons' damping isn't calculated, but taken as 0.1 eV. The transitions between bands are smeared by 0.1 eV, and their lifetimes, which would smooth peaks and dips, are left out.", "A reflectance is a flat surface's at normal incidence, and the colour is that of its mirror reflection in daylight. They and ε are means over polarisations. The film is free-standing and has that mean ε, and the sunlight is AM1.5G. The sphere is far smaller than the wavelength, and a value for a range is a mean over photon energy.", "r²SCAN puts the filled d bands of Cu too high, so any transitions from them begin too low, in a true metal by some tenths of an eV.", "The lowest plasmon is taken as the first energy at which ε₁ rises through zero with an ε₂ under 2, or under 5 if that zero is sharp. The strongest peak of energy loss can lie far higher. Over 8 eV ε₁ often grazes zero, so the plasmon can be many eV wide, and another zero could have counted. Its energy hasn't been tested against measurement."], "structure": {"cell": {"a": 6.794, "c": 2.644}, "sites": [["Ni", "3f", 0.3751, 0, 0], ["Cu", "1a", 0, 0, 0], ["Cu", "3g", 0.7061, 0, 0.5], ["Ge", "2d", "1/3", "2/3", 0.5]], "relaxed_in": "r²SCAN", "starting_structure": "a calculated one from the Alexandria database"}, "values": {"unscreened_plasma_energy_of_free_electrons_eV": 4.1, "least_unscreened_plasma_energy_over_polarisations_eV": 3.98, "polarisation_of_plasmon_and_onset": "none, as they are those of the mean ε", "lowest_plasmon_eV": 15.69, "interband_onset_eV": null, "reflectance_percent": {"450 nm": 46, "550 nm": 54, "633 nm": 60, "650 nm": 62}, "permittivity_at_633_nm": {"ε1": -6.5, "ε2": 16}, "interband_ε2": {"0.5 eV": 107, "0.75 eV": 77, "1 eV": 45, "1.25 eV": 32, "1.5 eV": 24, "2 eV": 15, "3 eV": 10, "5 eV": 9.1}, "plasmonic_quality_−ε1/ε2_at_633_nm": 0.41, "colour_CIELAB": {"L*": 79, "a*": 1, "b*": 9, "C*": 9}, "sunlight_absorbed_by_an_opaque_piece_percent": 38, "daylight_through_a_10_nm_film_percent": 30, "width_of_hyperbolic_range_eV": 0.0, "absorption_of_a_small_sphere_in_water_um2_per_um3": {"400 to 700 nm": 20, "700 to 1350 nm": 4.2}, "mean_interband_ε2_from_800_to_2500_nm": 52}, "ground_state": {"method": "r²SCAN", "program": "dft", "energy_above_hull_meV_per_atom": 102, "magnetic_order": "none"}, "notes_on_the_results": {"notes": ["The free electrons' plasma energy is 4.10 eV (4.0 across c and 4.3 along c). The mean ε₁ first rises through zero at 2.89 eV, but with an ε₂ of 10 that is too damped to count as a plasmon. The lowest zero that is sharp, or has little loss, is the plasmon at 15.69 eV.", "Up to 8 eV, the mean ε₂ of the transitions between bands has a local peak of 110 at 0.5 eV. It is already over 1 at 0.3 eV, the lowest energy that is looked at, so no onset is given. A clear window, in which it stays under 1 just above the plasmon, is looked for only where the plasmon lies under 5 eV.", "At 633 nm, by axis, ε is −8.9 + 15i across c and −1.7 + 18i along c. Depending on the polarisation, it reflects 63% across c and 53% along c, a contrast of 10 points.", "The absorption of a small sphere of it in water has no strong, clear peak between 0.5 and 5 eV, but rises to 51 μm² per μm³ by 5 eV. The sphere's plasmon needs ε₁ near −3.5 and a small ε₂.", "From 3.90 eV to 5.23 eV, ε₁ is negative for one polarisation and positive for another, and that is the widest of several such stretches. But to count as hyperbolic it has to be larger in size than ε₂ in both, and no such range is 0.05 eV wide. Within that stretch it comes nearest at 4.12 eV, where ε is −1.4 + 11i across c and 1.4 + 11i along c."]}, "run_times": {"this_property": ["r²SCAN single point with independent-particle optics (9 atoms, 784 k-points, 131 bands, k·p interpolation between the k-points): 5.8 min on 4 vCPUs (Intel Xeon)."]}}